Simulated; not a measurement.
{"formula": "YPd2In", "space_group": "Fm-3m", "property": "electron–phonon coupling and superconductivity", "method": {"name": "Harmonic phonons and their coupling to the electrons by linear response in r²SCAN, without spin–orbit coupling, and then the isotropic Eliashberg equations, with an assumed μ* of 0.13, the conventional value (arXiv:cond-mat/9604124), which we take at the phonons' root mean square energy", "program": "dft", "known_error": "In our tests on 39 superconductors it gave 0.3 to 5.5 times the measured transition temperature, and typically 1.3 times, on 20 its λ was typically 1.5 times the value inferred from experiment, and a few metals that hardly superconduct, or don't, got transitions of up to 12 K."}, "notes": ["The mesh of phonons stands for a supercell 12 Å wide. The electrons' smearing of 0.4 eV, with which the phonons were calculated, can hide a weak charge-density wave. For the sums over the Fermi surface, the phonons and their coupling were interpolated onto a much denser mesh.", "Our own script gets the gap at 0 K, which is Δ and not 2Δ, from the isotropic transition by Mitrović's fit, the coherence length from that gap, and the penetration depth from λ and the plasma energy, as means over directions for a crystal without defects.", "The remaining notes are on the crystal's structure and ground state.", "A real form can lie above another if it is made at high pressure or temperature. DFT can also misrank two forms, as r²SCAN puts rutile above anatase, and hcp Co above bcc."], "caution": "Some of these results are doubtful; see the notes after them.", "values": {"electron_phonon_coupling_lambda": 0.62, "lambda_by_the_element_that_moves": {"Y": 0.1, "Pd": 0.43, "In": 0.09}, "three_lowest_branches_share_of_lambda_percent": 65, "most_strongly_coupled_share_of_the_zone_that_gives_half_of_lambda_percent": 37, "superconducting_temperature_K": 1.4, "superconducting_temperature_at_other_mu_star_K": {"0.10": 1.9, "0.16": 0.88}, "superconducting_temperature_anisotropic_K": 1.4, "superconducting_temperature_by_mcmillans_formula_K": 1.5, "superconducting_temperature_by_allen_and_dynes_formula_K": 1.6, "superconducting_gap_meV": 0.21, "gap_spread_percent": 49, "london_penetration_depth_nm": 43, "coherence_length_nm": 450, "sommerfeld_coefficient_with_phonon_enhancement_mJ_per_K2_per_mol_of_formula_units": 7.3, "states_of_both_spins_at_fermi_level_per_eV_per_atom": 0.48, "plasma_energy_eV": 5.9, "root_mean_square_fermi_speed_1e6_m_per_s": 0.73, "coupling_weighted_logarithmic_mean_phonon_energy_meV": 7.1, "coupling_weighted_root_mean_square_phonon_energy_meV": 9.4, "lambda_times_mean_square_phonon_energy_meV2": 55, "phonon_energy_below_which_half_of_lambda_lies_meV": 6.9, "highest_phonon_energy_meV": 23}, "structure": {"cell": {"a": 6.751}, "sites": [["Y", "4a", 0, 0, 0], ["Pd", "8c", 0.25, 0.25, 0.25], ["In", "4b", 0.5, 0.5, 0.5]], "relaxed_in": "r²SCAN", "starting_structure": "a calculated one from the Materials Project"}, "ground_state": {"method": "r²SCAN", "program": "dft", "energy_above_hull_meV_per_atom": 10, "magnetic_order": "none"}, "notes_on_the_results": {"notes": ["The anisotropic transition temperature is from equations that let the gap vary over the Fermi surface, and follow the density of states away from the Fermi level. At a quarter of that temperature, the middle 90% of the states at the Fermi level have gaps of 0.16 to 0.26 meV, a spread of 49% of their mean.", "With an eighth of the points on the mesh for the Fermi surface, λ comes out within 1%, and the transition within 0.1 K. The full mesh's density of states is within 3% of the converged one. The phonons' own mesh wasn't refined. At q = (0.5, 0.5, 0.5) in the reciprocal axes of the cell that is given, where a distortion would double the primitive cell, the phonons are merely interpolated, so an instability there could be missed.", "The remaining notes are on the crystal's structure and ground state.", "The crystal lies 10 meV per atom above another structure of this formula, one built by analogy in space group P6_3/mmc."]}, "run_times": {"this_property": ["r²SCAN single point (4 atoms, 5×5×5 k-mesh): 4 s on 4 vCPUs (AMD EPYC).", "r²SCAN relaxation, 2 runs (4 atoms): 5 s (8×8×8 k-mesh, 3 steps) and 10 s (14×14×14 k-mesh, 2 steps) on 4 vCPUs.", "r²SCAN DFPT electron–phonon coupling with its ground state, Boltzmann resistivity and Eliashberg equations (4 atoms, 432 k-points, 16-point q-mesh, 16,000-point fine k- and q-mesh): 5.3 min on 16 vCPUs (AMD EPYC).", "Together these used 87 vCPU-minutes."]}}